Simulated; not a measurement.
{"material": "amorphous Si₀.₆Ba₀.₄O₁.₆ on GaN", "family": "amorphous insulators on GaN and silicon carbide", "design": {"channel": "GaN", "host": "Si", "guest": "Ba", "share": 0.4, "nitrogen": 0}, "what": "one periodic stack of amorphous Si₀.₆Ba₀.₄O₁.₆ and GaN(0001), with two interfaces", "formula": "Ba17Ga120H18N120O78Si26", "method": "Quenched from the melt with the learned potential PET-MAD, and partly relaxed in r²SCAN with the channel's inner planes held. The barriers use this stack's line-up, HSE06 edges for the channel, and dielectric-dependent PBE0 edges for the vibrating glass. The channel is two mirrored halves, whose backs are capped with hydrogen and face each other across a gap.", "check_against_measurements": {"summary": "Barriers for holes were compared with 18 photoemission values from three groups, mostly of simple oxides on GaN. A change of insulator within one group's values was 0.63 eV off, against 1.03 eV for predicting no change, but among the metal oxides alone it was hardly better than predicting no change. Barriers for electrons failed the same check (1.6 eV off, no better than no change), and oxynitrides, the interface's own dipole and the other properties are unchecked.", "properties": {"barrier for holes": {"bar": "missed, with an error in a change of 0.63 eV, where 0.5 was allowed and predicting no change gives 1.03", "least_change_taken_as_resolved": "0.65 eV"}}, "failed": {"barrier for electrons": "an error in a change of 1.63 eV, against a bar of 0.50 and 1.60 for predicting no change"}}, "known_limit": "Against 12 measured cases on GaN and SiC, ten of this method's conduction edges were within about 0.8 eV, as often high as low. MgO's was about 3 eV too low, and that of an oxide of Al and Ti 1.5 eV too high. So a change in the barrier for electrons between insulators was no better than predicting none.", "caveats": ["By our own rule, a cell is partly crystallised if its cations' strongest Bragg peak is over half a perfect crystal's. Glassy ones have 0.15 to 0.4 of it, and some lie between.", "The hybrid's gaps of these glasses can miss those of real films by about 2 eV either way. Silica's is 9.9 eV against a measured 8.9 (Afanas'ev and Stesmans, 2000), and MgO's barriers on GaN are 2.3 eV for holes and 0.1 for electrons, against a measured 1.2 and 2.8 (Supardan and colleagues, 2019)."], "against_photoemission": "This very pair wasn't compared. In the check's SiO₂ on GaN, the barrier for holes is within 0.1 eV of the median of 2 series of measurements (whose values span 1.2 eV). This design may miss by another amount.", "quench_ps": 13.8, "partly_crystallised": false, "strongest_bragg_peak_of_the_cations": 0.276, "barriers_ev": {"electrons": 1.833, "holes": 2.317}, "r2scan_gap_at_one_k_point_ev": 2.132, "largest_force_left_ev_angstrom": 0.1, "structure_from_learned_potential": {"lattice_angstrom": [[9.567, 5.524, 0.0], [-9.567, 5.524, 0.0], [0.0, 0.0, 50.746]], "sites_fractional": [["Ga", 0.0031, 0.5037, 0.5521], ["Ga", 0.1656, 0.8356, 0.5521], ["Ga", 0.9913, 0.9919, 0.5563], ["Ga", 0.1649, 0.3378, 0.5566], ["Ga", 0.3326, 0.6685, 0.5509], ["Ga", 0.3399, 0.167, 0.5516], ["Ga", 0.4961, 0.4959, 0.5514], ["Ga", 0.6643, 0.8279, 0.5521], ["Ga", 0.5018, 0.9993, 0.5534], ["Ga", 0.6698, 0.3332, 0.5528], ["Ga", 0.8301, 0.664, 0.5518], ["Ga", 0.8316, 0.1647, 0.5552], ["N", 0.1663, 0.6692, 0.5387], ["N", 0.3341, 0.9979, 0.5398], ["N", 0.1655, 0.1651, 0.5434], ["N", 0.3309, 0.4994, 0.5403], ["N", 0.5012, 0.8344, 0.5402], ["N", 0.5034, 0.3344, 0.5393], ["N", 0.6638, 0.6628, 0.5388], ["N", 0.831, 0.9974, 0.541], ["N", 0.6676, 0.1657, 0.5401], ["N", 0.8343, 0.4992, 0.5403], ["N", 0.9972, 0.8318, 0.5405], ["N", 0.999, 0.3334, 0.5413], ["Ga", 0.1662, 0.667, 0.5011], ["Ga", 0.3338, 0.9995, 0.5016], ["Ga", 0.1656, 0.1664, 0.5034], ["Ga", 0.3322, 0.499, 0.5019], ["Ga", 0.5007, 0.8342, 0.5017], ["Ga", 0.501, 0.3336, 0.5013], ["Ga", 0.6663, 0.6663, 0.5012], ["Ga", 0.8336, 0.0002, 0.5026], ["Ga", 0.6674, 0.1664, 0.5021], ["Ga", 0.8333, 0.4996, 0.5018], ["Ga", 0.9997, 0.8339, 0.5021], ["Ga", 0.9999, 0.3328, 0.5027], ["N", 0.0, 0.5, 0.4891], ["N", 0.1667, 0.8333, 0.4891], ["N", 0.0, 0.0, 0.4891], ["N", 0.1667, 0.3333, 0.4891], ["N", 0.3333, 0.6667, 0.4891], ["N", 0.3333, 0.1667, 0.4891], ["N", 0.5, 0.5, 0.4891], ["N", 0.6667, 0.8333, 0.4891], ["N", 0.5, 0.0, 0.4891], ["N", 0.6667, 0.3333, 0.4891], ["N", 0.8333, 0.6667, 0.4891], ["N", 0.8333, 0.1667, 0.4891], ["Ga", 0.0, 0.5, 0.4505], ["Ga", 0.1667, 0.8333, 0.4505], ["Ga", 0.0, 0.0, 0.4505], ["Ga", 0.1667, 0.3333, 0.4505], ["Ga", 0.3333, 0.6667, 0.4505], ["Ga", 0.3333, 0.1667, 0.4505], ["Ga", 0.5, 0.5, 0.4505], ["Ga", 0.6667, 0.8333, 0.4505], ["Ga", 0.5, 0.0, 0.4505], ["Ga", 0.6667, 0.3333, 0.4505], ["Ga", 0.8333, 0.6667, 0.4505], ["Ga", 0.8333, 0.1667, 0.4505], ["N", 0.1667, 0.6667, 0.4379], ["N", 0.3333, 1.0, 0.4379], ["N", 0.1667, 0.1667, 0.4379], ["N", 0.3333, 0.5, 0.4379], ["N", 0.5, 0.8333, 0.4379], ["N", 0.5, 0.3333, 0.4379], ["N", 0.6667, 0.6667, 0.4379], ["N", 0.8333, 1.0, 0.4379], ["N", 0.6667, 0.1667, 0.4379], ["N", 0.8333, 0.5, 0.4379], ["N", 0.0, 0.8333, 0.4379], ["N", 1.0, 0.3333, 0.4379], ["Ga", 0.1667, 0.6667, 0.3994], ["Ga", 0.3333, 1.0, 0.3994], ["Ga", 0.1667, 0.1667, 0.3994], ["Ga", 0.3333, 0.5, 0.3994], ["Ga", 0.5, 0.8333, 0.3994], ["Ga", 0.5, 0.3333, 0.3994], ["Ga", 0.6667, 0.6667, 0.3994], ["Ga", 0.8333, 1.0, 0.3994], ["Ga", 0.6667, 0.1667, 0.3994], ["Ga", 0.8333, 0.5, 0.3994], ["Ga", 0.0, 0.8333, 0.3994], ["Ga", 1.0, 0.3333, 0.3994], ["N", 0.0, 0.5, 0.3868], ["N", 0.1667, 0.8333, 0.3868], ["N", 0.0, 0.0, 0.3868], ["N", 0.1667, 0.3333, 0.3868], ["N", 0.3333, 0.6667, 0.3868], ["N", 0.3333, 0.1667, 0.3868], ["N", 0.5, 0.5, 0.3868], ["N", 0.6667, 0.8333, 0.3868], ["N", 0.5, 0.0, 0.3868], ["N", 0.6667, 0.3333, 0.3868], ["N", 0.8333, 0.6667, 0.3868], ["N", 0.8333, 0.1667, 0.3868], ["Ga", 0.0, 0.5, 0.3482], ["Ga", 0.1667, 0.8333, 0.3482], ["Ga", 0.0, 0.0, 0.3482], ["Ga", 0.1667, 0.3333, 0.3482], ["Ga", 0.3333, 0.6667, 0.3482], ["Ga", 0.3333, 0.1667, 0.3482], ["Ga", 0.5, 0.5, 0.3482], ["Ga", 0.6667, 0.8333, 0.3482], ["Ga", 0.5, 0.0, 0.3482], ["Ga", 0.6667, 0.3333, 0.3482], ["Ga", 0.8333, 0.6667, 0.3482], ["Ga", 0.8333, 0.1667, 0.3482], ["N", 0.1667, 0.6667, 0.3356], ["N", 0.3333, 1.0, 0.3356], ["N", 0.1667, 0.1667, 0.3356], ["N", 0.3333, 0.5, 0.3356], ["N", 0.5, 0.8333, 0.3356], ["N", 0.5, 0.3333, 0.3356], ["N", 0.6667, 0.6667, 0.3356], ["N", 0.8333, 1.0, 0.3356], ["N", 0.6667, 0.1667, 0.3356], ["N", 0.8333, 0.5, 0.3356], ["N", 0.0, 0.8333, 0.3356], ["N", 1.0, 0.3333, 0.3356], ["H", 0.3333, 1.0, 0.3155], ["H", 0.1667, 0.1667, 0.3155], ["H", 0.3333, 0.5, 0.3155], ["H", 0.5, 0.8333, 0.3155], ["H", 0.6667, 0.6667, 0.3155], ["H", 0.6667, 0.1667, 0.3155], ["H", 0.8333, 0.5, 0.3155], ["H", 0.0, 0.8333, 0.3155], ["H", 1.0, 0.3333, 0.3155], ["Ga", 0.0048, 0.5076, 0.9981], ["Ga", 0.1473, 0.8215, 0.0007], ["Ga", 0.9997, 0.0045, 0.0026], ["Ga", 0.1672, 0.3381, 0.0024], ["Ga", 0.3412, 0.6745, 0.9979], ["Ga", 0.3313, 0.1662, 0.0041], ["Ga", 0.505, 0.4994, 0.9975], ["Ga", 0.6691, 0.8356, 0.999], ["Ga", 0.5007, 0.9981, 0.9993], ["Ga", 0.6601, 0.3278, 0.9996], ["Ga", 0.8562, 0.6732, 0.9991], ["Ga", 0.8341, 0.1696, 0.0007], ["N", 0.173, 0.6678, 0.0124], ["N", 0.3265, 0.9933, 0.011], ["N", 0.1671, 0.1718, 0.0145], ["N", 0.3395, 0.505, 0.0107], ["N", 0.5035, 0.8337, 0.0135], ["N", 0.4987, 0.334, 0.0139], ["N", 0.6763, 0.6671, 0.0095], ["N", 0.832, 0.002, 0.0129], ["N", 0.6651, 0.1658, 0.0126], ["N", 0.831, 0.4941, 0.0113], ["N", 0.9991, 0.8433, 0.0158], ["N", 0.0011, 0.3374, 0.0136], ["Ga", 0.1679, 0.666, 0.0506], ["Ga", 0.3325, 0.9977, 0.0507], ["Ga", 0.1662, 0.1672, 0.0523], ["Ga", 0.3353, 0.5019, 0.0503], ["Ga", 0.5003, 0.833, 0.051], ["Ga", 0.501, 0.3348, 0.0516], ["Ga", 0.6686, 0.667, 0.0496], ["Ga", 0.8324, 0.9999, 0.0512], ["Ga", 0.6664, 0.1665, 0.0509], ["Ga", 0.8332, 0.4988, 0.0503], ["Ga", 0.9997, 0.8341, 0.0527], ["Ga", 0.9997, 0.3341, 0.0513], ["N", 0.0, 0.5, 0.0638], ["N", 0.1667, 0.8333, 0.0638], ["N", 0.0, 0.0, 0.0638], ["N", 0.1667, 0.3333, 0.0638], ["N", 0.3333, 0.6667, 0.0638], ["N", 0.3333, 0.1667, 0.0638], ["N", 0.5, 0.5, 0.0638], ["N", 0.6667, 0.8333, 0.0638], ["N", 0.5, 0.0, 0.0638], ["N", 0.6667, 0.3333, 0.0638], ["N", 0.8333, 0.6667, 0.0638], ["N", 0.8333, 0.1667, 0.0638], ["Ga", 0.0, 0.5, 0.1024], ["Ga", 0.1667, 0.8333, 0.1024], ["Ga", 0.0, 0.0, 0.1024], ["Ga", 0.1667, 0.3333, 0.1024], ["Ga", 0.3333, 0.6667, 0.1024], ["Ga", 0.3333, 0.1667, 0.1024], ["Ga", 0.5, 0.5, 0.1024], ["Ga", 0.6667, 0.8333, 0.1024], ["Ga", 0.5, 0.0, 0.1024], ["Ga", 0.6667, 0.3333, 0.1024], ["Ga", 0.8333, 0.6667, 0.1024], ["Ga", 0.8333, 0.1667, 0.1024], ["N", 0.1667, 0.6667, 0.115], ["N", 0.3333, 1.0, 0.115], ["N", 0.1667, 0.1667, 0.115], ["N", 0.3333, 0.5, 0.115], ["N", 0.5, 0.8333, 0.115], ["N", 0.5, 0.3333, 0.115], ["N", 0.6667, 0.6667, 0.115], ["N", 0.8333, 1.0, 0.115], ["N", 0.6667, 0.1667, 0.115], ["N", 0.8333, 0.5, 0.115], ["N", 0.0, 0.8333, 0.115], ["N", 1.0, 0.3333, 0.115], ["Ga", 0.1667, 0.6667, 0.1535], ["Ga", 0.3333, 1.0, 0.1535], ["Ga", 0.1667, 0.1667, 0.1535], ["Ga", 0.3333, 0.5, 0.1535], ["Ga", 0.5, 0.8333, 0.1535], ["Ga", 0.5, 0.3333, 0.1535], ["Ga", 0.6667, 0.6667, 0.1535], ["Ga", 0.8333, 1.0, 0.1535], ["Ga", 0.6667, 0.1667, 0.1535], ["Ga", 0.8333, 0.5, 0.1535], ["Ga", 0.0, 0.8333, 0.1535], ["Ga", 1.0, 0.3333, 0.1535], ["N", 0.0, 0.5, 0.1662], ["N", 0.1667, 0.8333, 0.1662], ["N", 0.0, 0.0, 0.1662], ["N", 0.1667, 0.3333, 0.1662], ["N", 0.3333, 0.6667, 0.1662], ["N", 0.3333, 0.1667, 0.1662], ["N", 0.5, 0.5, 0.1662], ["N", 0.6667, 0.8333, 0.1662], ["N", 0.5, 0.0, 0.1662], ["N", 0.6667, 0.3333, 0.1662], ["N", 0.8333, 0.6667, 0.1662], ["N", 0.8333, 0.1667, 0.1662], ["Ga", 0.0, 0.5, 0.2047], ["Ga", 0.1667, 0.8333, 0.2047], ["Ga", 0.0, 0.0, 0.2047], ["Ga", 0.1667, 0.3333, 0.2047], ["Ga", 0.3333, 0.6667, 0.2047], ["Ga", 0.3333, 0.1667, 0.2047], ["Ga", 0.5, 0.5, 0.2047], ["Ga", 0.6667, 0.8333, 0.2047], ["Ga", 0.5, 0.0, 0.2047], ["Ga", 0.6667, 0.3333, 0.2047], ["Ga", 0.8333, 0.6667, 0.2047], ["Ga", 0.8333, 0.1667, 0.2047], ["N", 0.1667, 0.6667, 0.2173], ["N", 0.3333, 1.0, 0.2173], ["N", 0.1667, 0.1667, 0.2173], ["N", 0.3333, 0.5, 0.2173], ["N", 0.5, 0.8333, 0.2173], ["N", 0.5, 0.3333, 0.2173], ["N", 0.6667, 0.6667, 0.2173], ["N", 0.8333, 1.0, 0.2173], ["N", 0.6667, 0.1667, 0.2173], ["N", 0.8333, 0.5, 0.2173], ["N", 0.0, 0.8333, 0.2173], ["N", 1.0, 0.3333, 0.2173], ["H", 0.3333, 1.0, 0.2374], ["H", 0.1667, 0.1667, 0.2374], ["H", 0.3333, 0.5, 0.2374], ["H", 0.5, 0.8333, 0.2374], ["H", 0.6667, 0.6667, 0.2374], ["H", 0.6667, 0.1667, 0.2374], ["H", 0.8333, 0.5, 0.2374], ["H", 0.0, 0.8333, 0.2374], ["H", 1.0, 0.3333, 0.2374], ["Si", 0.1218, 0.2393, 0.6695], ["Si", 0.3785, 0.7739, 0.717], ["Ba", 0.8298, 0.0438, 0.9179], ["O", 0.1413, 0.2986, 0.9639], ["O", 0.0068, 0.7058, 0.9753], ["Ba", 0.5399, 0.386, 0.6548], ["Si", 0.2936, 0.1168, 0.912], ["O", 0.2724, 0.9729, 0.9216], ["Ba", 0.9061, 0.347, 0.6216], ["O", 0.1701, 0.1496, 0.9237], ["O", 0.2399, 0.6748, 0.8857], ["O", 0.4072, 0.0939, 0.7922], ["O", 0.3929, 0.6363, 0.7782], ["O", 0.5076, 0.1808, 0.6941], ["Si", 0.3563, 0.1562, 0.7685], ["O", 0.0321, 0.0228, 0.9666], ["O", 0.6402, 0.778, 0.5878], ["O", 0.7878, 0.6414, 0.5875], ["O", 0.8823, 0.3486, 0.7076], ["O", 0.4785, 0.8755, 0.6952], ["O", 0.5089, 0.9826, 0.9641], ["Si", 0.0778, 0.9531, 0.6749], ["O", 0.9412, 0.6116, 0.7102], ["O", 0.2124, 0.6939, 0.711], ["O", 0.8339, 0.1582, 0.5907], ["O", 0.1761, 0.3614, 0.592], ["O", 0.6502, 0.6438, 0.6301], ["O", 0.1217, 0.7086, 0.8404], ["O", 0.0574, 0.452, 0.8565], ["Si", 0.6484, 0.6408, 0.5982], ["O", 0.1971, 0.0547, 0.7598], ["Ba", 0.3426, 0.5455, 0.6227], ["Si", 0.0947, 0.7429, 0.7146], ["O", 0.1638, 0.8229, 0.5889], ["Si", 0.9548, 0.2528, 0.7136], ["O", 0.2446, 0.0832, 0.831], ["Si", 0.1124, 0.6111, 0.8665], ["Si", 0.1754, 0.6882, 0.5983], ["O", 0.8456, 0.9884, 0.8259], ["Ba", 0.9435, 0.0846, 0.779], ["O", 0.0988, 0.7871, 0.7454], ["Si", 0.3572, 0.597, 0.81], ["O", 0.9061, 0.4063, 0.8139], ["O", 0.313, 0.6898, 0.5865], ["O", 0.124, 0.1091, 0.6856], ["Ba", 0.7396, 0.3224, 0.8557], ["O", 0.0954, 0.3204, 0.6946], ["Ba", 0.7017, 0.7481, 0.8121], ["O", 0.5423, 0.8739, 0.9196], ["O", 0.0286, 0.5487, 0.5883], ["O", 0.4551, 0.3888, 0.7074], ["Ba", 0.628, 0.0958, 0.7279], ["O", 0.3603, 0.2986, 0.7799], ["O", 0.4419, 0.2592, 0.9219], ["Ba", 0.792, 0.9711, 0.6216], ["Ba", 0.1647, 0.718, 0.9321], ["Ba", 0.8908, 0.578, 0.7836], ["O", 0.9128, 0.8558, 0.6705], ["Ba", 0.3745, 0.945, 0.6543], ["O", 0.0521, 0.8838, 0.8622], ["Si", 0.003, 0.3243, 0.9516], ["O", 0.5055, 0.5029, 0.5883], ["O", 0.866, 0.1929, 0.9651], ["O", 0.6932, 0.4033, 0.7197], ["O", 0.513, 0.0234, 0.5897], ["O", 0.4112, 0.8505, 0.7469], ["Ba", 0.7519, 0.8326, 0.7075], ["Si", 0.4856, 0.7595, 0.7575], ["Si", 0.1558, 0.0514, 0.8585], ["O", 0.4988, 0.3086, 0.8235], ["O", 0.1873, 0.5092, 0.8101], ["Si", 0.0412, 0.4078, 0.8253], ["O", 0.6288, 0.5067, 0.7871], ["Si", 0.4841, 0.4064, 0.8008], ["O", 0.4973, 0.4606, 0.9617], ["O", 0.0093, 0.2772, 0.7437], ["O", 0.6668, 0.311, 0.5893], ["Si", 0.1594, 0.1623, 0.9549], ["O", 0.1808, 0.6794, 0.63], ["O", 0.9737, 0.8458, 0.784], ["O", 0.956, 0.9253, 0.7363], ["O", 0.3724, 0.7114, 0.9618], ["O", 0.1581, 0.9635, 0.6478], ["O", 0.0439, 0.4744, 0.9641], ["Si", 0.8276, 0.4545, 0.699], ["O", 0.8181, 0.1331, 0.8658], ["Si", 0.9885, 0.7244, 0.8521], ["O", 0.3893, 0.1749, 0.5869], ["Si", 0.5217, 0.2962, 0.7149], ["O", 0.0139, 0.2492, 0.8248], ["Ba", 0.9459, 0.7257, 0.6287], ["O", 0.9694, 0.9616, 0.5919], ["O", 0.5191, 0.1747, 0.6309], ["Si", 0.5247, 0.1701, 0.5992], ["O", 0.4175, 0.4903, 0.8156], ["O", 0.465, 0.2095, 0.7439], ["O", 0.657, 0.8508, 0.9633], ["O", 0.8, 0.4609, 0.6686], ["O", 0.2786, 0.1239, 0.8803], ["Ba", 0.4698, 0.878, 0.8696], ["Si", 0.4796, 0.3131, 0.9523], ["O", 0.4397, 0.6711, 0.7281], ["Si", 0.519, 0.8527, 0.9509], ["O", 0.316, 0.1961, 0.9669], ["Ba", 0.2783, 0.3988, 0.7356], ["O", 0.1379, 0.8749, 0.6955], ["O", 0.6472, 0.8543, 0.7628], ["O", 0.0512, 0.1131, 0.8618], ["O", 0.8505, 0.6563, 0.835], ["O", 0.443, 0.7282, 0.8281], ["O", 0.9733, 0.62, 0.8781], ["O", 0.2716, 0.3395, 0.6562], ["O", 0.9981, 0.1875, 0.6482], ["O", 0.5991, 0.2904, 0.9651], ["Ba", 0.1834, 0.1525, 0.612], ["O", 0.9898, 0.3038, 0.9211], ["Si", 0.4092, 0.1347, 0.824], ["Si", 0.9225, 0.1166, 0.8459], ["Si", 0.0515, 0.8993, 0.7562], ["O", 0.494, 0.091, 0.843], ["O", 0.8354, 0.0944, 0.708]]}, "structure_after_r2scan": {"lattice_angstrom": [[9.567, 5.524, 0.0], [-9.567, 5.524, 0.0], [0.0, 0.0, 50.746]], "sites_fractional": [["Ga", 0.0018, 0.5024, 0.5514], ["Ga", 0.1655, 0.8346, 0.5521], ["Ga", 0.9923, 0.9927, 0.5558], ["Ga", 0.1643, 0.3358, 0.5563], ["Ga", 0.3323, 0.6679, 0.5507], ["Ga", 0.3395, 0.1668, 0.5513], ["Ga", 0.4968, 0.4961, 0.5512], ["Ga", 0.6643, 0.8283, 0.5517], ["Ga", 0.501, 0.9991, 0.5535], ["Ga", 0.669, 0.3323, 0.5529], ["Ga", 0.8303, 0.6641, 0.5519], ["Ga", 0.8307, 0.1632, 0.5549], ["N", 0.1661, 0.6687, 0.5387], ["N", 0.3336, 0.9973, 0.5399], ["N", 0.166, 0.1651, 0.543], ["N", 0.3307, 0.4987, 0.5404], ["N", 0.5007, 0.8343, 0.5403], ["N", 0.5037, 0.3345, 0.5394], ["N", 0.6642, 0.663, 0.5388], ["N", 0.8311, 0.997, 0.5408], ["N", 0.6668, 0.1651, 0.5401], ["N", 0.8331, 0.4988, 0.5404], ["N", 0.9975, 0.8312, 0.5406], ["N", 0.9985, 0.3323, 0.5412], ["Ga", 0.1663, 0.6671, 0.501], ["Ga", 0.3337, 0.9993, 0.5016], ["Ga", 0.1657, 0.1665, 0.5032], ["Ga", 0.3322, 0.499, 0.5019], ["Ga", 0.5006, 0.8344, 0.5017], ["Ga", 0.5011, 0.3337, 0.5013], ["Ga", 0.6665, 0.6664, 0.5011], ["Ga", 0.8336, 0.0002, 0.5024], ["Ga", 0.6673, 0.1663, 0.5021], ["Ga", 0.833, 0.4996, 0.5017], ["Ga", 0.9997, 0.8337, 0.5021], ["Ga", 0.9998, 0.3325, 0.5026], ["N", 0.0, 0.5, 0.4891], ["N", 0.1667, 0.8333, 0.4891], ["N", 0.0, 0.0, 0.4891], ["N", 0.1667, 0.3333, 0.4891], ["N", 0.3333, 0.6667, 0.4891], ["N", 0.3333, 0.1667, 0.4891], ["N", 0.5, 0.5, 0.4891], ["N", 0.6667, 0.8333, 0.4891], ["N", 0.5, 0.0, 0.4891], ["N", 0.6667, 0.3333, 0.4891], ["N", 0.8333, 0.6667, 0.4891], ["N", 0.8333, 0.1667, 0.4891], ["Ga", 0.0, 0.5, 0.4505], ["Ga", 0.1667, 0.8333, 0.4505], ["Ga", 0.0, 0.0, 0.4505], ["Ga", 0.1667, 0.3333, 0.4505], ["Ga", 0.3333, 0.6667, 0.4505], ["Ga", 0.3333, 0.1667, 0.4505], ["Ga", 0.5, 0.5, 0.4505], ["Ga", 0.6667, 0.8333, 0.4505], ["Ga", 0.5, 0.0, 0.4505], ["Ga", 0.6667, 0.3333, 0.4505], ["Ga", 0.8333, 0.6667, 0.4505], ["Ga", 0.8333, 0.1667, 0.4505], ["N", 0.1667, 0.6667, 0.4379], ["N", 0.3333, 1.0, 0.4379], ["N", 0.1667, 0.1667, 0.4379], ["N", 0.3333, 0.5, 0.4379], ["N", 0.5, 0.8333, 0.4379], ["N", 0.5, 0.3333, 0.4379], ["N", 0.6667, 0.6667, 0.4379], ["N", 0.8333, 1.0, 0.4379], ["N", 0.6667, 0.1667, 0.4379], ["N", 0.8333, 0.5, 0.4379], ["N", 0.0, 0.8333, 0.4379], ["N", 1.0, 0.3333, 0.4379], ["Ga", 0.1667, 0.6667, 0.3994], ["Ga", 0.3333, 1.0, 0.3994], ["Ga", 0.1667, 0.1667, 0.3994], ["Ga", 0.3333, 0.5, 0.3994], ["Ga", 0.5, 0.8333, 0.3994], ["Ga", 0.5, 0.3333, 0.3994], ["Ga", 0.6667, 0.6667, 0.3994], ["Ga", 0.8333, 1.0, 0.3994], ["Ga", 0.6667, 0.1667, 0.3994], ["Ga", 0.8333, 0.5, 0.3994], ["Ga", 0.0, 0.8333, 0.3994], ["Ga", 1.0, 0.3333, 0.3994], ["N", 0.0, 0.5, 0.3868], ["N", 0.1667, 0.8333, 0.3868], ["N", 0.0, 0.0, 0.3868], ["N", 0.1667, 0.3333, 0.3868], ["N", 0.3333, 0.6667, 0.3868], ["N", 0.3333, 0.1667, 0.3868], ["N", 0.5, 0.5, 0.3868], ["N", 0.6667, 0.8333, 0.3868], ["N", 0.5, 0.0, 0.3868], ["N", 0.6667, 0.3333, 0.3868], ["N", 0.8333, 0.6667, 0.3868], ["N", 0.8333, 0.1667, 0.3868], ["Ga", 0.0, 0.5, 0.3482], ["Ga", 0.1667, 0.8333, 0.3482], ["Ga", 0.0, 0.0, 0.3482], ["Ga", 0.1667, 0.3333, 0.3482], ["Ga", 0.3333, 0.6667, 0.3482], ["Ga", 0.3333, 0.1667, 0.3482], ["Ga", 0.5, 0.5, 0.3482], ["Ga", 0.6667, 0.8333, 0.3482], ["Ga", 0.5, 0.0, 0.3482], ["Ga", 0.6667, 0.3333, 0.3482], ["Ga", 0.8333, 0.6667, 0.3482], ["Ga", 0.8333, 0.1667, 0.3482], ["N", 0.1667, 0.6667, 0.3356], ["N", 0.3333, 1.0, 0.3356], ["N", 0.1667, 0.1667, 0.3356], ["N", 0.3333, 0.5, 0.3356], ["N", 0.5, 0.8333, 0.3356], ["N", 0.5, 0.3333, 0.3356], ["N", 0.6667, 0.6667, 0.3356], ["N", 0.8333, 1.0, 0.3356], ["N", 0.6667, 0.1667, 0.3356], ["N", 0.8333, 0.5, 0.3356], ["N", 0.0, 0.8333, 0.3356], ["N", 1.0, 0.3333, 0.3356], ["H", 0.3333, 1.0, 0.3155], ["H", 0.1667, 0.1667, 0.3155], ["H", 0.3333, 0.5, 0.3155], ["H", 0.5, 0.8333, 0.3155], ["H", 0.6667, 0.6667, 0.3155], ["H", 0.6667, 0.1667, 0.3155], ["H", 0.8333, 0.5, 0.3155], ["H", 0.0, 0.8333, 0.3155], ["H", 1.0, 0.3333, 0.3155], ["Ga", 0.0051, 0.5041, 0.9983], ["Ga", 0.1468, 0.8217, 0.0011], ["Ga", 0.9997, 0.0032, 0.0028], ["Ga", 0.1677, 0.337, 0.0024], ["Ga", 0.341, 0.674, 0.998], ["Ga", 0.3321, 0.1665, 0.0043], ["Ga", 0.5048, 0.5001, 0.9977], ["Ga", 0.669, 0.8364, 0.9988], ["Ga", 0.499, 0.9976, 0.9993], ["Ga", 0.6608, 0.3284, 0.9992], ["Ga", 0.8566, 0.674, 0.9989], ["Ga", 0.834, 0.1689, 0.0003], ["N", 0.1719, 0.667, 0.0122], ["N", 0.326, 0.9934, 0.0112], ["N", 0.1677, 0.1714, 0.0144], ["N", 0.339, 0.5045, 0.0107], ["N", 0.5033, 0.8339, 0.0134], ["N", 0.4997, 0.3344, 0.0137], ["N", 0.6762, 0.6679, 0.0092], ["N", 0.8324, 0.0021, 0.0127], ["N", 0.665, 0.1656, 0.0122], ["N", 0.8325, 0.4949, 0.0109], ["N", 0.9985, 0.8419, 0.0161], ["N", 0.0015, 0.3357, 0.0134], ["Ga", 0.1678, 0.6659, 0.0507], ["Ga", 0.3324, 0.9977, 0.0509], ["Ga", 0.1662, 0.1672, 0.0524], ["Ga", 0.3351, 0.5018, 0.0504], ["Ga", 0.5003, 0.8331, 0.051], ["Ga", 0.5012, 0.3349, 0.0516], ["Ga", 0.6688, 0.6673, 0.0496], ["Ga", 0.8323, 0.9999, 0.0511], ["Ga", 0.6664, 0.1665, 0.0507], ["Ga", 0.8333, 0.499, 0.0503], ["Ga", 0.9995, 0.834, 0.053], ["Ga", 0.9997, 0.3338, 0.0514], ["N", 0.0, 0.5, 0.0638], ["N", 0.1667, 0.8333, 0.0638], ["N", 0.0, 0.0, 0.0638], ["N", 0.1667, 0.3333, 0.0638], ["N", 0.3333, 0.6667, 0.0638], ["N", 0.3333, 0.1667, 0.0638], ["N", 0.5, 0.5, 0.0638], ["N", 0.6667, 0.8333, 0.0638], ["N", 0.5, 0.0, 0.0638], ["N", 0.6667, 0.3333, 0.0638], ["N", 0.8333, 0.6667, 0.0638], ["N", 0.8333, 0.1667, 0.0638], ["Ga", 0.0, 0.5, 0.1024], ["Ga", 0.1667, 0.8333, 0.1024], ["Ga", 0.0, 0.0, 0.1024], ["Ga", 0.1667, 0.3333, 0.1024], ["Ga", 0.3333, 0.6667, 0.1024], ["Ga", 0.3333, 0.1667, 0.1024], ["Ga", 0.5, 0.5, 0.1024], ["Ga", 0.6667, 0.8333, 0.1024], ["Ga", 0.5, 0.0, 0.1024], ["Ga", 0.6667, 0.3333, 0.1024], ["Ga", 0.8333, 0.6667, 0.1024], ["Ga", 0.8333, 0.1667, 0.1024], ["N", 0.1667, 0.6667, 0.115], ["N", 0.3333, 1.0, 0.115], ["N", 0.1667, 0.1667, 0.115], ["N", 0.3333, 0.5, 0.115], ["N", 0.5, 0.8333, 0.115], ["N", 0.5, 0.3333, 0.115], ["N", 0.6667, 0.6667, 0.115], ["N", 0.8333, 1.0, 0.115], ["N", 0.6667, 0.1667, 0.115], ["N", 0.8333, 0.5, 0.115], ["N", 0.0, 0.8333, 0.115], ["N", 1.0, 0.3333, 0.115], ["Ga", 0.1667, 0.6667, 0.1535], ["Ga", 0.3333, 1.0, 0.1535], ["Ga", 0.1667, 0.1667, 0.1535], ["Ga", 0.3333, 0.5, 0.1535], ["Ga", 0.5, 0.8333, 0.1535], ["Ga", 0.5, 0.3333, 0.1535], ["Ga", 0.6667, 0.6667, 0.1535], ["Ga", 0.8333, 1.0, 0.1535], ["Ga", 0.6667, 0.1667, 0.1535], ["Ga", 0.8333, 0.5, 0.1535], ["Ga", 0.0, 0.8333, 0.1535], ["Ga", 1.0, 0.3333, 0.1535], ["N", 0.0, 0.5, 0.1662], ["N", 0.1667, 0.8333, 0.1662], ["N", 0.0, 0.0, 0.1662], ["N", 0.1667, 0.3333, 0.1662], ["N", 0.3333, 0.6667, 0.1662], ["N", 0.3333, 0.1667, 0.1662], ["N", 0.5, 0.5, 0.1662], ["N", 0.6667, 0.8333, 0.1662], ["N", 0.5, 0.0, 0.1662], ["N", 0.6667, 0.3333, 0.1662], ["N", 0.8333, 0.6667, 0.1662], ["N", 0.8333, 0.1667, 0.1662], ["Ga", 0.0, 0.5, 0.2047], ["Ga", 0.1667, 0.8333, 0.2047], ["Ga", 0.0, 0.0, 0.2047], ["Ga", 0.1667, 0.3333, 0.2047], ["Ga", 0.3333, 0.6667, 0.2047], ["Ga", 0.3333, 0.1667, 0.2047], ["Ga", 0.5, 0.5, 0.2047], ["Ga", 0.6667, 0.8333, 0.2047], ["Ga", 0.5, 0.0, 0.2047], ["Ga", 0.6667, 0.3333, 0.2047], ["Ga", 0.8333, 0.6667, 0.2047], ["Ga", 0.8333, 0.1667, 0.2047], ["N", 0.1667, 0.6667, 0.2173], ["N", 0.3333, 1.0, 0.2173], ["N", 0.1667, 0.1667, 0.2173], ["N", 0.3333, 0.5, 0.2173], ["N", 0.5, 0.8333, 0.2173], ["N", 0.5, 0.3333, 0.2173], ["N", 0.6667, 0.6667, 0.2173], ["N", 0.8333, 1.0, 0.2173], ["N", 0.6667, 0.1667, 0.2173], ["N", 0.8333, 0.5, 0.2173], ["N", 0.0, 0.8333, 0.2173], ["N", 1.0, 0.3333, 0.2173], ["H", 0.3333, 1.0, 0.2374], ["H", 0.1667, 0.1667, 0.2374], ["H", 0.3333, 0.5, 0.2374], ["H", 0.5, 0.8333, 0.2374], ["H", 0.6667, 0.6667, 0.2374], ["H", 0.6667, 0.1667, 0.2374], ["H", 0.8333, 0.5, 0.2374], ["H", 0.0, 0.8333, 0.2374], ["H", 1.0, 0.3333, 0.2374], ["Si", 0.1254, 0.2369, 0.6703], ["Si", 0.4027, 0.8018, 0.718], ["Ba", 0.8217, 0.0483, 0.9159], ["O", 0.1408, 0.2949, 0.9635], ["O", 0.0083, 0.7144, 0.9744], ["Ba", 0.5408, 0.3875, 0.6551], ["Si", 0.3006, 0.1292, 0.9094], ["O", 0.2983, 0.9858, 0.9121], ["Ba", 0.9176, 0.3426, 0.6208], ["O", 0.1692, 0.1371, 0.9241], ["O", 0.2173, 0.6705, 0.8889], ["O", 0.408, 0.1221, 0.7926], ["O", 0.3828, 0.6755, 0.7801], ["O", 0.5166, 0.2303, 0.6952], ["Si", 0.3686, 0.1883, 0.7679], ["O", 0.0341, 0.0189, 0.9669], ["O", 0.6417, 0.7807, 0.5876], ["O", 0.7894, 0.6449, 0.5879], ["O", 0.8813, 0.3479, 0.7028], ["O", 0.4909, 0.8934, 0.6939], ["O", 0.4946, 0.9778, 0.9639], ["Si", 0.0824, 0.9479, 0.6752], ["O", 0.9685, 0.6163, 0.7116], ["O", 0.2357, 0.7088, 0.7136], ["O", 0.8306, 0.1538, 0.5905], ["O", 0.1705, 0.3541, 0.5921], ["O", 0.6497, 0.6486, 0.6301], ["O", 0.1191, 0.7303, 0.8439], ["O", 0.04, 0.4644, 0.8562], ["Si", 0.649, 0.6436, 0.5983], ["O", 0.2195, 0.0835, 0.755], ["Ba", 0.3395, 0.5381, 0.6221], ["Si", 0.1149, 0.7546, 0.7164], ["O", 0.164, 0.8194, 0.5891], ["Si", 0.9579, 0.2611, 0.7141], ["O", 0.2338, 0.0942, 0.8307], ["Si", 0.0955, 0.6187, 0.8685], ["Si", 0.1716, 0.6823, 0.598], ["O", 0.8425, 0.0055, 0.8243], ["Ba", 0.9219, 0.0808, 0.7762], ["O", 0.1187, 0.8079, 0.7463], ["Si", 0.3342, 0.6197, 0.8111], ["O", 0.8861, 0.4249, 0.8145], ["O", 0.3103, 0.6843, 0.5866], ["O", 0.1312, 0.1058, 0.6847], ["Ba", 0.7292, 0.3347, 0.8567], ["O", 0.0994, 0.3165, 0.6956], ["Ba", 0.6672, 0.7627, 0.8224], ["O", 0.5373, 0.8764, 0.9196], ["O", 0.0257, 0.5443, 0.5878], ["O", 0.4847, 0.446, 0.7124], ["Ba", 0.6329, 0.1273, 0.7238], ["O", 0.3622, 0.3261, 0.7788], ["O", 0.443, 0.268, 0.9216], ["Ba", 0.7961, 0.9682, 0.6216], ["Ba", 0.17, 0.7306, 0.9347], ["Ba", 0.886, 0.6196, 0.7875], ["O", 0.9163, 0.85, 0.6722], ["Ba", 0.3657, 0.9251, 0.6493], ["O", 0.0575, 0.9085, 0.8664], ["Si", 0.0046, 0.3236, 0.9513], ["O", 0.5069, 0.5051, 0.5882], ["O", 0.8657, 0.1932, 0.9646], ["O", 0.7172, 0.4321, 0.7212], ["O", 0.5087, 0.0221, 0.59], ["O", 0.4368, 0.8904, 0.7466], ["Ba", 0.7574, 0.8357, 0.7087], ["Si", 0.4968, 0.793, 0.7608], ["Si", 0.1519, 0.074, 0.8586], ["O", 0.4797, 0.3315, 0.8245], ["O", 0.1647, 0.5335, 0.8089], ["Si", 0.0227, 0.4248, 0.8245], ["O", 0.6197, 0.546, 0.7917], ["Si", 0.4698, 0.4327, 0.802], ["O", 0.4952, 0.4626, 0.9617], ["O", 0.0117, 0.3031, 0.7439], ["O", 0.6652, 0.3097, 0.5895], ["Si", 0.1596, 0.1584, 0.955], ["O", 0.1754, 0.6689, 0.6298], ["O", 0.0112, 0.8888, 0.7847], ["O", 0.9652, 0.9291, 0.7361], ["O", 0.3722, 0.7087, 0.9617], ["O", 0.154, 0.95, 0.6473], ["O", 0.0443, 0.4739, 0.9638], ["Si", 0.8429, 0.4719, 0.6991], ["O", 0.8103, 0.1474, 0.8644], ["Si", 0.9871, 0.7498, 0.855], ["O", 0.3884, 0.1761, 0.5867], ["Si", 0.5433, 0.344, 0.7176], ["O", 0.0011, 0.2685, 0.8232], ["Ba", 0.9363, 0.7071, 0.6311], ["O", 0.9719, 0.9668, 0.5914], ["O", 0.5111, 0.1705, 0.6312], ["Si", 0.5223, 0.1699, 0.5994], ["O", 0.3871, 0.5055, 0.8149], ["O", 0.4918, 0.251, 0.7459], ["O", 0.6563, 0.8573, 0.9632], ["O", 0.8095, 0.4888, 0.6693], ["O", 0.2794, 0.1611, 0.879], ["Ba", 0.4282, 0.9008, 0.8742], ["Si", 0.4794, 0.3162, 0.9524], ["O", 0.4668, 0.7063, 0.7312], ["Si", 0.5158, 0.8533, 0.9509], ["O", 0.3178, 0.1948, 0.9666], ["Ba", 0.2805, 0.4347, 0.7371], ["O", 0.1512, 0.8774, 0.6954], ["O", 0.6544, 0.8759, 0.7693], ["O", 0.0434, 0.131, 0.8603], ["O", 0.8539, 0.6952, 0.8369], ["O", 0.4134, 0.74, 0.8318], ["O", 0.9581, 0.6326, 0.8795], ["O", 0.2747, 0.3387, 0.6567], ["O", 0.0007, 0.1853, 0.6491], ["O", 0.602, 0.2956, 0.9643], ["Ba", 0.1848, 0.1467, 0.613], ["O", 0.9934, 0.303, 0.9208], ["Si", 0.4009, 0.158, 0.8242], ["Si", 0.9156, 0.1348, 0.8441], ["Si", 0.0759, 0.9259, 0.7559], ["O", 0.4882, 0.117, 0.8432], ["O", 0.84, 0.0993, 0.7117]]}, "definitions": "The barrier for holes is the channel's valence edge less the insulator's, and that for electrons is the insulator's conduction edge less the channel's. By our own rule, the glass's valence edge passes over one filled level for every 20 anions, which in oxides usually puts it 0.2 to 0.7 eV under the highest, and with nitrogen can put it further. Its conduction edge passes over up to as many empty levels that are spread over fewer than ten atoms.", "run_times": ["r²SCAN and HSE06 on the channel's crystal (4 atoms): 11 s on 16 vCPUs (Intel Xeon).", "melt, quench and vibrations of the glass with PET-MAD, 6 runs (104 atoms): 977 to 2,021 s each on 4 vCPUs (AMD EPYC, Intel Xeon).", "r²SCAN relaxation of the glass in the DFT code, 6 runs (104 atoms): 149 to 1,485 s each on 16 vCPUs (AMD EPYC, Intel Xeon).", "levels of the glass in the DFT code, once with HSE06 and twice with dielectric-dependent PBE0, 6 runs (104 atoms): 160 to 282 s each on 16 vCPUs (AMD EPYC).", "melt and quench of the insulator on the channel with PET-MAD, 10 runs (289 atoms): 1,149 to 2,038 s each on 16 vCPUs (AMD EPYC).", "r²SCAN relaxation of the stack in the DFT code, 10 runs (379 atoms): 399 to 602 s each on 16 vCPUs (AMD EPYC)."]}